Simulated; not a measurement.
{"formula": "TlAsTe2", "space_group": "R3m", "property": "band gap", "method": {"name": "HSE06, without phonons or spin–orbit coupling, but for the values that name the coupling", "program": "dft", "known_error": "In our tests on 56 compounds of Tl, Pb or Bi, HSE06 without spin–orbit coupling missed the measured gap by 0.5 eV on average, and was usually too wide."}, "notes": ["HSE06's band edges were sought on its k-mesh, at points where the ground state's bands lie at or near their edges, and where its own levels pointed to a narrower gap. So a place that symmetry doesn't fix is usually taken from those bands, and is only rough.", "The change that spin–orbit coupling makes to the gap is from HSE06 made self-consistent with it.", "The gap with the coupling is the one to compare with measurement.", "In our tests on 16 gaps under 4 eV, HSE06 with the coupling was 0.2 eV narrower than measured on average, and it can be 1 eV narrower in an ionic crystal.", "Coordinates of k are in the reciprocal axes of the conventional cell."], "caution": "Some of these results are doubtful; see the notes after them.", "structure": {"cell": {"a": 4.17, "c": 24.237}, "sites": [["Tl", "3a", 0, 0, 0], ["As", "3a", 0, 0, 0.1698], ["Te", "3a", 0, 0, 0.5715], ["Te", "3a", 0, 0, 0.7708]], "relaxed_in": "r²SCAN+rVV10", "starting_structure": "a calculated one from the Alexandria database"}, "values": {"band_gap_eV": 0.51, "gap_type": "indirect", "valence_top_at": "Γ", "conduction_bottom_at": "near k = (0.21, 0.4, 1)", "least_direct_gap_eV": 0.84, "least_direct_gap_at": "Γ", "band_gap_with_spin_orbit_eV": 0.15, "least_direct_gap_with_spin_orbit_eV": 0.61}, "measured": ["Measured on TlAsTe2 (amorphous): optical gap 0.62 eV (300 K)."], "ground_state": {"method": "r²SCAN+rVV10", "program": "dft", "energy_above_hull_meV_per_atom": 23, "band_gap_eV": 0.31, "band_gap_with_spin_orbit_eV": 0.0, "magnetic_order": "none"}, "notes_on_the_results": {"notes": ["In so narrow a gap the coupling may have inverted the bands, which this calculation doesn't check.", "The remaining notes are on the crystal's structure and ground state.", "Another structure of this formula, one built by analogy with a form of TlSbTe₂, in space group R-3m, lies 6 meV per atom below the crystal."]}, "run_times": {"this_property": ["HSE06 single point with band energies (4 atoms, 196 k-points, bands at 6 k-points): 29 s on 16 vCPUs (AMD EPYC).", "HSE06+SOC single point with band energies, 2 runs (4 atoms, 196 k-points): 1.9 min (bands at 1 k-point) and 4.2 min (bands at 3 k-points) on 16 vCPUs.", "Together these used 1.8 vCPU-hours."]}}